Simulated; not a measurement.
{"formula": "CaTiO3", "space_group": "Pm-3m", "property": "lattice thermal conductivity", "of": {"temperature_K": 300}, "method": {"name": "harmonic phonons by finite displacements in r²SCAN", "program": "Our DFT code for the forces and phonopy 4.13 for the interpolation, with our own scripts for the force constants and sums", "known_error": "In our tests of r²SCAN, 11 of 136 crystals with a measured structure had an imaginary mode, and in 7 crystals whose lowest mode was at 20i to 73i cm⁻¹, VASP's lay within 9 cm⁻¹ of it."}, "notes": ["The remaining notes are on the crystal's structure and ground state.", "The gap in r²SCAN is typically 20 to 30% too narrow, by our tests."], "caution": "Some of these results are doubtful; see the notes after them.", "structure": {"cell": {"a": 3.852}, "sites": [["Ca", "1a", 0, 0, 0], ["Ti", "1b", 0.5, 0.5, 0.5], ["O", "3c", 0, 0.5, 0.5]], "relaxed_in": "r²SCAN", "starting_structure": "a calculated one from the Materials Project"}, "values": {"conductivity_W_per_m_K": null}, "ground_state": {"method": "r²SCAN", "program": "our DFT code", "energy_above_hull_meV_per_atom": 66, "magnetic_order": "none"}, "notes_on_the_results": {"notes": ["No conductivity was calculated, since the Boltzmann equation needs every phonon to be real.", "There are imaginary modes at 5 of the 6 wavevectors that were calculated. The lowest calculated mode is 208i cm⁻¹ at R. It has 100% of its kinetic energy on O. O moves furthest. So the crystal would distort at 0 K, unless zero-point motion prevents it. Heat can make such a structure stable, which harmonic phonons can't show.", "The remaining notes are on the crystal's structure and ground state.", "The crystal lies 66 meV per atom above another structure of this formula, a measured one (COD 1567488) in space group Pnma."]}, "run_times": {"this_property": ["Our DFT code, r²SCAN single point, 10 runs: from 5 s (5 atoms, 8×8×8 k-mesh) to 20 s (10 atoms, 256 k-points) on 4 vCPUs (AMD EPYC), summing to 2.3 min.", "Our DFT code, r²SCAN single point, 6 runs (20 atoms, 128 k-points): 13 to 16 s each on 16 vCPUs (AMD EPYC), summing to 88 s.", "Our DFT code, r²SCAN DFPT permittivity and Born charges with their ground state (5 atoms, 256 k-points, further k-points of its own for the field's response): 5 s on 4 vCPUs (AMD EPYC).", "phonopy, phonon spectrum and thermal properties from given force constants (5 atoms): 2 s on 4 vCPUs (AMD EPYC).", "phonopy, phonon density of states from given force constants (5 atoms): 2 s on 4 vCPUs (AMD EPYC).", "Together these used 33 vCPU-minutes."]}}